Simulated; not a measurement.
{"material": "amorphous SiO₂/largely crystalline HfO₂ with an oxide layer of 75% Li and 25% Pr", "family": "dipole layers between amorphous silica and largely crystalline hafnia", "design": {"dopant": "Pr", "codopant": "Li", "share": 75}, "added_cations_1e14_per_cm2": {"Li": 5.44, "Pr": 1.81}, "method": "Learned potentials made this structure. NEP89 quenched the two films, and PET-MAD relaxed them, and then, with every mass set to 25 u, melted the middle of the stack at 5000 K, held it at 3200 K for 4.5 ps, cooled it to 1400 K in 9 ps and then to 100 K, and relaxed it. r²SCAN in our DFT code at 500 eV (PAW, Γ point, dipole correction) then relaxed it for up to 12 steps, towards 0.12 eV/Å. Atoms tagged 0 stayed where the potentials put them, and those tagged 2 moved as one body. The undoped stacks' and crystalline oxides' values were calculated beforehand in our DFT code, with the same PAW files. A threshold shift is the vacuum step of a blank, which is the same stack with a layer of HfO₂, less this stack's. The learned potential is poor for open 4f shells, so it melted La in place of Pr, and only the DFT relaxation tells the two apart. There Pr is trivalent, with its 4f electrons held in the core, so their levels are left out of the gap.", "check_against_measurements": "This method missed its check: for six elements, differences between mean shifts were 0.32 V off, where 0.25 was allowed and predicting no change gives 0.44. That supports a large change's direction, and not its size. The other quantities are unchecked. No measured shift was compared for Li. No measured shift was compared for Pr.", "limits": "There is no silicon channel, gate metal or fixed charge, and the layer was put at the interface by hand. The potentials have no explicit long-range electrostatics. PET-MAD's energies favour large dipoles more than r²SCAN's do, so it probably exaggerates differences between layers. The slab's free faces can set its gap. The melt's height is fixed by an assumed volume for each oxide, which the added thickness mostly repeats.", "note": "This is one small glass. Its step scatters from glass to glass by 0.6 to 1.2 V, depending on the layer, so only the mean of many is a prediction. A state's shares are as our DFT code divides it among the atoms, and another division would give other shares.", "caution": "Some of these results are doubtful; see the notes after them.", "zero_of_the_shifts": "The blank only adds HfO₂ to HfO₂, which should shift nothing, yet its vacuum step lies 0.26 ± 0.05 V from that of the stack with no layer, for an unknown cause. So the zero of these shifts is unsure by about that much, and those from the blank were mostly more negative than the measured ones.", "threshold_shift_of_all_cells_V": {"mean": -0.906, "standard_error": 0.068, "cells": 128, "mean_from_the_stack_with_no_layer": -0.641}, "r2SCAN": {"vacuum_step_hafnia_less_silica_eV": -0.684, "slab_gap_eV": 3.99, "highest_filled_state_shares": {"Si": 0.0, "O": 0.94, "Hf": 0.03, "Li": 0.01, "Pr": 0.02}, "lowest_empty_state_shares": {"Si": 0.0, "O": 0.4, "Hf": 0.6, "Li": 0.0, "Pr": 0.0}, "threshold_shift_V": -1.718, "largest_force_left_eV_per_angstrom": 0.108, "dopants": {"Li": {"effective_coordination_number": 3.02, "oxygen_bond_angstrom": 1.918, "share_of_its_oxygens_on_Si": 0.87, "share_of_its_oxygens_on_Hf": 0.4}, "Pr": {"effective_coordination_number": 4.49, "oxygen_bond_angstrom": 2.351, "share_of_its_oxygens_on_Si": 0.7, "share_of_its_oxygens_on_Hf": 0.5}}, "Si_O_Si_bridges": 39, "oxygens_on_one_Si": 18, "O_O_bonds": 0}, "structure_from_the_learned_potentials": {"cell_angstrom": [10.5, 10.5, 28.0], "elements": "Si O O O O O Si Si Si O O Si O O O O Si O Si O O Si Si O O O Si O O Si O O Si Si O Si O Si O O Si Si Si O O O O O Si O O O O O O O O O Si O O O Si O Si O Si O O O Si O Hf Hf Hf O O O O O O O O O O O O Hf Hf Hf O O Hf Hf Hf O Hf Hf O Hf Hf O O O O O Hf O O O Hf Hf O Hf O O O Hf O Hf O O O O O O O O Hf O O O O O O Hf Hf Hf O Hf O O O O Li O O O Pr Li Li Li Pr O O Li Li O", "tags": "11100010111010010101100000010100011110001100100101010010101101101001010122221122211221111112112221212121112211112111221221111222221221212221112211111111111111", "positions_angstrom": [[10.168, 4.469, 13.23], [9.404, 5.185, 9.806], [4.63, 9.801, 10.062], [1.648, 9.165, 5.669], [3.771, 7.743, 5.291], [7.476, 1.032, 5.932], [1.508, 3.371, 15.431], [8.667, 5.42, 8.345], [3.679, 7.004, 13.099], [8.68, 3.881, 12.944], [7.419, 3.547, 9.845], [5.131, 8.196, 6.078], [3.341, 7.071, 14.642], [7.151, 5.95, 8.225], [3.136, 3.356, 7.234], [4.5, 8.251, 12.329], [9.757, 3.975, 6.323], [6.93, 7.309, 14.292], [4.71, 3.02, 7.206], [5.299, 3.435, 11.355], [1.544, 4.403, 9.391], [0.182, 9.459, 6.285], [2.316, 7.725, 5.987], [6.136, 0.165, 7.954], [9.752, 8.157, 5.947], [8.655, 4.036, 7.511], [6.038, 0.501, 6.394], [10.262, 0.503, 10.197], [9.465, 2.635, 5.517], [0.491, 5.295, 10.298], [4.958, 1.707, 6.268], [1.26, 6.576, 5.568], [10.224, 6.617, 6.132], [2.115, 7.681, 10.871], [5.956, 4.129, 13.779], [6.063, 2.783, 10.049], [7.438, 7.692, 16.797], [5.891, 5.716, 7.236], [1.317, 1.88, 8.536], [0.708, 3.971, 7.04], [6.129, 10.26, 9.573], [5.548, 4.739, 12.334], [0.189, 0.71, 8.694], [9.818, 6.382, 7.704], [4.202, 0.391, 12.466], [0.458, 9.828, 7.861], [9.933, 0.17, 5.569], [6.39, 1.21, 10.381], [9.016, 1.282, 6.285], [0.464, 4.723, 11.8], [6.062, 6.858, 6.062], [8.122, 0.101, 12.88], [9.345, 1.273, 7.906], [4.539, 5.926, 8.128], [3.416, 7.307, 9.961], [2.402, 7.455, 7.597], [0.141, 9.775, 13.163], [9.585, 5.311, 5.394], [9.294, 10.23, 13.919], [2.168, 7.136, 12.401], [4.741, 8.423, 7.649], [2.327, 9.301, 11.116], [7.396, 8.476, 15.323], [5.104, 2.772, 8.75], [3.955, 9.647, 11.541], [5.697, 9.625, 5.572], [1.774, 3.389, 8.105], [0.851, 6.894, 10.237], [5.662, 4.224, 6.636], [4.197, 5.605, 12.471], [3.788, 7.325, 8.404], [7.177, 9.222, 10.153], [4.426, 4.499, 22.269], [7.926, 9.751, 22.288], [6.176, 1.834, 21.173], [7.926, 0.719, 20.895], [2.681, 7.305, 19.072], [5.959, 9.788, 18.354], [6.178, 8.457, 22.657], [4.427, 3.246, 20.684], [7.93, 8.5, 20.702], [2.525, 4.669, 18.586], [1.312, 7.457, 16.915], [6.174, 5.646, 22.702], [6.173, 0.4, 22.709], [0.612, 10.388, 17.604], [4.389, 1.516, 17.348], [2.807, 6.038, 17.14], [4.436, 8.572, 18.622], [6.117, 5.945, 17.276], [6.251, 7.271, 19.065], [4.426, 0.718, 20.887], [7.655, 5.41, 14.122], [0.841, 3.558, 18.665], [4.426, 9.753, 22.284], [0.926, 0.72, 20.888], [0.926, 4.5, 22.275], [8.008, 3.496, 18.622], [4.428, 8.498, 20.701], [6.363, 0.881, 16.987], [7.925, 4.498, 22.273], [1.717, 4.876, 15.935], [2.676, 0.403, 22.705], [6.203, 2.091, 19.01], [2.333, 10.02, 15.457], [2.93, 9.779, 18.256], [2.678, 7.088, 21.182], [9.673, 3.207, 22.648], [9.73, 2.061, 19.024], [4.5, 4.607, 16.933], [4.395, 3.183, 18.528], [1.076, 8.619, 18.508], [9.679, 8.459, 22.658], [7.808, 8.639, 18.572], [7.369, 5.061, 16.035], [7.943, 2.315, 17.021], [7.927, 5.974, 20.889], [9.675, 1.837, 21.177], [6.537, 9.842, 15.462], [9.678, 7.09, 21.183], [2.678, 5.647, 22.702], [8.278, 10.301, 17.61], [9.68, 7.893, 18.951], [9.671, 4.613, 18.511], [0.755, 2.553, 16.758], [2.677, 3.207, 22.64], [0.922, 3.246, 20.691], [9.677, 0.402, 22.709], [2.676, 1.836, 21.171], [7.926, 3.247, 20.688], [5.885, 1.884, 15.358], [9.676, 5.647, 22.703], [0.928, 5.971, 20.888], [0.589, 3.445, 14.099], [0.926, 8.497, 20.701], [9.622, 1.122, 17.008], [0.926, 9.754, 22.284], [6.177, 7.089, 21.181], [6.175, 3.205, 22.642], [2.491, 0.801, 16.844], [6.329, 4.612, 18.716], [9.735, 5.848, 13.993], [4.428, 5.972, 20.884], [2.676, 8.459, 22.655], [8.686, 2.605, 9.067], [2.569, 2.155, 19.006], [2.808, 2.445, 15.389], [6.794, 5.725, 11.984], [6.165, 1.322, 13.321], [8.123, 4.551, 11.206], [0.856, 0.019, 11.639], [6.566, 7.75, 11.483], [1.171, 8.236, 14.672], [4.495, 7.232, 17.115], [9.552, 0.861, 15.058], [4.642, 3.302, 15.378], [8.609, 10.214, 11.0], [8.935, 8.871, 14.856]]}, "structure_after_r2SCAN": {"cell_angstrom": [10.5, 10.5, 28.0], "elements": "Si O O O O O Si Si Si O O Si O O O O Si O Si O O Si Si O O O Si O O Si O O Si Si O Si O Si O O Si Si Si O O O O O Si O O O O O O O O O Si O O O Si O Si O Si O O O Si O Hf Hf Hf O O O O O O O O O O O O Hf Hf Hf O O Hf Hf Hf O Hf Hf O Hf Hf O O O O O Hf O O O Hf Hf O Hf O O O Hf O Hf O O O O O O O O Hf O O O O O O Hf Hf Hf O Hf O O O O Li O O O Pr Li Li Li Pr O O Li Li O", "tags": "11100010111010010101100000010100011110001100100101010010101101101001010122221122211221111112112221212121112211112111221221111222221221212221112211111111111111", "positions_angstrom": [[10.31, 4.737, 13.134], [9.431, 5.171, 9.783], [4.642, 9.773, 9.999], [1.648, 9.165, 5.669], [3.771, 7.743, 5.291], [7.476, 1.032, 5.932], [1.709, 3.637, 15.295], [8.667, 5.42, 8.345], [3.641, 7.05, 13.01], [8.828, 4.123, 12.878], [7.442, 3.51, 9.822], [5.131, 8.196, 6.078], [3.305, 7.045, 14.564], [7.151, 5.95, 8.225], [3.136, 3.356, 7.234], [4.413, 8.367, 12.323], [9.757, 3.975, 6.323], [7.183, 7.603, 13.963], [4.71, 3.02, 7.206], [5.359, 3.515, 11.373], [1.584, 4.45, 9.339], [0.182, 9.459, 6.285], [2.316, 7.725, 5.987], [6.136, 0.165, 7.954], [9.752, 8.157, 5.947], [8.655, 4.036, 7.511], [6.038, 0.501, 6.394], [10.271, 0.552, 10.195], [9.465, 2.635, 5.517], [0.526, 5.36, 10.205], [4.958, 1.707, 6.268], [1.26, 6.576, 5.568], [10.224, 6.617, 6.132], [2.077, 7.734, 10.787], [6.028, 4.536, 13.756], [6.059, 2.803, 10.063], [7.635, 8.0, 16.514], [5.891, 5.716, 7.236], [1.317, 1.88, 8.536], [0.708, 3.971, 7.04], [6.134, 10.286, 9.567], [5.605, 4.9, 12.248], [0.189, 0.71, 8.694], [9.818, 6.382, 7.704], [4.016, 0.482, 12.3], [0.458, 9.828, 7.861], [9.933, 0.17, 5.569], [6.316, 1.219, 10.418], [9.016, 1.282, 6.285], [0.61, 4.853, 11.709], [6.062, 6.858, 6.062], [8.25, 0.273, 12.7], [9.345, 1.273, 7.906], [4.539, 5.926, 8.128], [3.41, 7.3, 9.957], [2.402, 7.455, 7.597], [0.338, 10.126, 13.023], [9.585, 5.311, 5.394], [9.462, 10.559, 13.731], [2.123, 7.246, 12.341], [4.741, 8.423, 7.649], [2.282, 9.352, 10.941], [7.617, 8.745, 15.04], [5.104, 2.772, 8.75], [3.876, 9.693, 11.43], [5.697, 9.625, 5.572], [1.774, 3.389, 8.105], [0.827, 6.969, 10.118], [5.662, 4.224, 6.636], [4.205, 5.715, 12.314], [3.788, 7.325, 8.404], [7.214, 9.276, 10.14], [4.65, 4.875, 21.956], [8.15, 10.128, 21.974], [6.4, 2.211, 20.859], [8.15, 1.096, 20.582], [2.907, 7.65, 18.75], [6.165, 10.134, 18.055], [6.402, 8.833, 22.343], [4.651, 3.622, 20.371], [8.154, 8.877, 20.389], [2.874, 5.04, 18.436], [1.476, 7.758, 16.654], [6.398, 6.022, 22.389], [6.397, 0.776, 22.395], [0.784, 10.624, 17.241], [4.597, 1.874, 17.113], [3.024, 6.399, 16.89], [4.638, 8.945, 18.319], [6.298, 6.288, 17.035], [6.448, 7.632, 18.763], [4.65, 1.095, 20.574], [7.8, 5.651, 13.955], [1.139, 3.961, 18.304], [4.65, 10.129, 21.971], [1.15, 1.096, 20.575], [1.15, 4.876, 21.961], [8.261, 3.899, 18.312], [4.652, 8.874, 20.388], [6.577, 1.29, 16.792], [8.149, 4.875, 21.96], [1.719, 5.012, 16.131], [2.9, 0.779, 22.392], [6.447, 2.447, 18.695], [2.682, 10.314, 15.239], [3.107, 10.146, 18.049], [2.902, 7.465, 20.868], [9.897, 3.583, 22.334], [9.952, 2.433, 18.71], [4.702, 4.973, 16.639], [4.591, 3.581, 18.245], [1.267, 8.944, 18.227], [9.903, 8.835, 22.345], [8.015, 8.973, 18.273], [7.625, 5.384, 15.883], [8.17, 2.679, 16.742], [8.151, 6.35, 20.576], [9.899, 2.214, 20.863], [6.674, 10.057, 15.126], [9.902, 7.466, 20.869], [2.902, 6.024, 22.389], [8.455, 10.628, 17.307], [9.878, 8.226, 18.663], [9.93, 4.976, 18.231], [1.025, 2.686, 16.52], [2.901, 3.583, 22.327], [1.146, 3.623, 20.377], [9.901, 0.778, 22.396], [2.9, 2.212, 20.858], [8.15, 3.623, 20.374], [6.102, 2.14, 15.088], [9.9, 6.023, 22.389], [1.152, 6.348, 20.575], [0.779, 3.774, 14.001], [1.151, 8.874, 20.387], [9.816, 1.447, 16.769], [1.15, 10.13, 21.97], [6.401, 7.466, 20.868], [6.399, 3.581, 22.328], [2.716, 1.126, 16.611], [6.524, 4.966, 18.467], [9.894, 6.146, 13.821], [4.652, 6.348, 20.57], [2.9, 8.836, 22.341], [8.758, 2.613, 9.101], [2.762, 2.514, 18.691], [3.064, 2.823, 15.143], [6.842, 5.843, 11.772], [6.098, 0.996, 13.261], [8.147, 4.56, 11.152], [1.052, 0.312, 11.524], [6.744, 7.794, 11.426], [1.333, 8.612, 14.504], [4.703, 7.611, 16.807], [9.683, 1.241, 14.806], [4.911, 3.61, 15.089], [8.688, 10.25, 10.931], [9.168, 9.194, 14.692]]}, "notes_on_the_results": {"known_limit": "Where our DFT code holds a lanthanide's 4f shell in the core, it uses pslibrary's PAW files with an added f projector. That projector was set by agreement with VASP, so a repeat in VASP isn't wholly independent. "}, "run_times": ["melt and quench of 2 cells with the learned potential PET-MAD, 64 runs (158 atoms): 2,025 to 6,160 s each on 4 vCPUs (AMD EPYC, Intel Xeon).", "r²SCAN relaxation in our DFT code, 128 runs (158 atoms): 114 to 981 s each on 16 vCPUs (AMD EPYC, Intel Xeon).", "HSE06 single point in our DFT code, 4 runs (158 atoms): 711 to 928 s each on 16 vCPUs (Intel Xeon)."]}